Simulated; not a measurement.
{"formula": "AgInSiS4", "space_group": "I-4", "property": "piezoelectric response", "method": {"name": "r²SCAN, from the Berry phases and stresses of strained cells, the Born charges and the vibrations at Γ, at 0 K", "program": "dft", "known_error": "In our tests of r²SCAN on three crystals like wurtzite, d₃₃ was 2 to 20% from the measured one, and a soft crystal's coefficients, or those whose electrons' and atoms' parts largely cancel, can be much further off."}, "notes": ["The coefficients are the independent ones of one domain, in Voigt's notation, with x along a and y in the plane of a and b. e is for a held strain, and d for a free crystal. Both change sign in the inverted crystal.", "The remaining notes are on the crystal's structure and ground state.", "r²SCAN puts Cu's and Ag's filled d levels too high, so such a compound's gap is typically 0.6 to 1.1 eV too narrow, and can close."], "values": {"largest_longitudinal_e_C_per_m2": 0.27, "largest_longitudinal_d_pC_per_N": 7.2, "largest_shear_d_pC_per_N": 18.7, "size_of_hydrostatic_d_pC_per_N": 0.0, "largest_longitudinal_g_mV_m_per_N": 89.0, "largest_thickness_coupling_k2_percent": 1.5, "largest_shear_thickness_coupling_k2_percent": 4.1, "largest_clamped_film_e31f_C_per_m2": 0.35, "largest_harvesting_figure_GPa": 1.5, "e_C_per_m2": {"e14": -0.2, "e15": -0.11, "e31": 0.1, "e36": -0.29}, "d_pC_per_N": {"d14": -9.6, "d15": -5.3, "d31": 3.0, "d36": -17.7}, "elastic_constants_GPa": {"C11": 52.9, "C12": 22.3, "C13": 34.9, "C33": 52.0, "C44": 20.9, "C66": 16.4, "C16": -0.5}}, "structure": {"cell": {"a": 5.912, "c": 9.697}, "sites": [["Ag", "2a", 0, 0, 0], ["In", "2b", 0, 0, 0.5], ["Si", "2c", 0, 0.5, 0.25], ["S", "8g", 0.2177, 0.2729, 0.3575]], "relaxed_in": "r²SCAN", "starting_structure": "a calculated one, made by putting other elements into a structure from the Materials Project or the Crystallography Open Database and relaxing it with the learned potential PET-OMat"}, "ground_state": {"method": "r²SCAN", "program": "dft", "energy_above_hull_meV_per_atom": 2, "magnetic_order": "none"}, "notes_on_the_results": {"notes": ["The longitudinal e is largest in size along (x, y, z) = (0.62, 0.53, 0.58), at −0.27 C/m². Of that, +0.49 comes from the electrons with the atoms held, and −0.76 from the atoms' shifts.", "A plate's most nearly longitudinal thickness vibration has a coupling k² of up to 1.5%, with the plate's normal along (x, y, z) = (0.65, 0.53, 0.55). Along it, the static permittivity with the cell held is 8.7, and the stiffness against stretching is 63 GPa. A shear thickness vibration's k² is up to 4.1%, with the normal along (x, y, z) = (0.02, 0.73, 0.68). Its motion is along (x, y, z) = (1.00, −0.01, −0.02), with an e of 0.25 C/m² in size and a stiffness at zero field of 18.5 GPa. The static permittivity along that normal is 8.6.", "In a film that its substrate holds in the plane, the transverse coefficient e₃₁,f, which is the charge on its faces for a stretch in the plane, is up to 0.35 C/m² in size, with the film's normal along (x, y, z) = (0.59, 0.59, 0.55). With that normal, e₃₁,f is +0.35 C/m² for a stretch along (x, y, z) = (0.79, −0.29, −0.54), against +0.13 for one across that. Of the +0.35, −0.43 comes from the electrons with the atoms held, and +0.78 from the atoms' shifts. The harvesting figure e₃₁,f²/ε is up to 1.5 GPa, with the normal along (x, y, z) = (0.59, 0.59, 0.55), where the film's relative permittivity is 8.8.", "In size, the largest longitudinal d is 7.2 pC/N, along (x, y, z) = (0.61, 0.54, 0.58). The largest voltage coefficient g of a plate with electrodes on its faces, which is d over the free crystal's permittivity, both along its normal, is 89.0 mV m/N, along (x, y, z) = (0.61, 0.54, 0.57). The largest shear coefficient of any cut is 18.7 pC/N in size, with the field along c, and the shear in the plane normal to the field. The crystal isn't polar, so an equal pressure on all sides gives no polarisation."]}, "run_times": {"this_property": ["r²SCAN DFPT Γ-point phonons, permittivity and Born charges with their ground state (7 atoms, 5×5×5 k-mesh, further k-points of its own for the field's response): 62 s on 4 vCPUs (Intel Xeon 6975P-C).", "r²SCAN single point with Berry-phase polarisation, 5 runs (7 atoms, 5×5×5 k-mesh): 22 to 44 s each on 4 vCPUs (Intel Xeon), summing to 2.9 min.", "Together these used 16 vCPU-minutes."]}}